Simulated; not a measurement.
{"series": "Na through monolayer 1H-MoS₂ with two S vacancies, one in each face and as close as they can be, under biaxial tension", "what_changes": "the strain", "about": "These values are gathered from the members' own records, and the series may have further members that aren't given here. A pair of members is compared in the methods that have both. The methods disagree on it if two put it in opposite orders, each by more than any stated margin, and it's otherwise too close to tell if one is within that margin. Signs are counted likewise. A percentage is null where the mean size is within the margin. Agreement between methods doesn't show that they're right.", "quantities": [{"quantity": "the barrier for one neutral atom to pass through, from where it lands on the upper face (0 where it falls into the opening; a low one can hide a deep trap, as it leaves out the energy to get away), in eV", "methods_and_checks": ["Plane-wave PAW DFT in our DFT code, on a neutral, free-standing sheet. r²SCAN+rVV10 (in TaS₂ and NbS₂, rev-vdW-DF2) relaxed the minima and paths, which the learned potential PET-MAD-S 1.6 proposed, and the other functionals are single points at its structures. The barriers are unchecked, as we found no measured one for a metal's passage through a known opening. Against related measurements, mostly on supported sheets or bulk crystals, r²SCAN+rVV10 missed two of our marks. Taking a top under the free atom's energy plus 0.3 eV as passable, it gave 4 of 5 reported outcomes (3 of them inferred with DFT's help), but not the only one that was blocked, Au at bilayer silica. For K on graphene it gave a binding 46% (0.46 eV) stronger, and a height just over 7% lower, than those on graphite, against marks of 25% and 7%. It met our marks on 6 bond lengths in graphene's holes (1.2% off on average; 4 are EXAFS fits of N-doped carbon powders) and on adatoms' sites and magnetism (5 of 6 right, but not Co's site). The search can miss a lower path or minimum. A second one, with other random starts and twice the effort, moved 5 of 58 random cases' barriers by over 0.1 eV: one down by 0.4 eV (53%), and four up by 8 to 14%. Another learned potential led DFT to a barrier over 0.1 eV lower in 2 of 27 (by 4 to 5%), and to such a deeper minimum in 1 of 28 (by 7% of its binding). Cells about twice as large moved 10 barriers by 0.05 eV on average (1.5% of their mean, but 45% of the smallest), and their binding energies by up to 7%, though the cases that depend most on the k-mesh weren't among them. In 4 cases VASP, on the same structures, differed by up to 0.02 eV in the barrier (at most 8%) and up to 0.13 eV in the binding energy (29% of that one)."], "members": [{"member": "0%", "r²SCAN+rVV10": 6.37, "HSE06+rVV10": 5.97, "rev-vdW-DF2": 6.22, "RPBE": 6.52}, {"member": "2%", "r²SCAN+rVV10": 4.81, "HSE06+rVV10": 4.01, "rev-vdW-DF2": 5.02, "RPBE": 5.27}, {"member": "4%", "note": "The highest hop stays outside the sheet, on one face, so the crossing itself is easier than the barrier.", "r²SCAN+rVV10": 2.77, "HSE06+rVV10": 1.69, "rev-vdW-DF2": 3.21, "RPBE": 3.35}, {"member": "6%", "note": "The highest hop stays outside the sheet, on one face, so the crossing itself is easier than the barrier.", "r²SCAN+rVV10": 1.05, "HSE06+rVV10": 0.33, "rev-vdW-DF2": 1.65, "RPBE": 1.62}], "agreement": {"margin": 0.1, "all methods": {"on_each_member's_sign": {"agree": 4, "disagree": 0}, "on_each_pair's_order": {"agree": 6, "disagree": 0}}, "HSE06+rVV10 against r²SCAN+rVV10": {"on_each_member's_sign": {"agree": 4, "disagree": 0}, "on_each_pair's_order": {"agree": 6, "disagree": 0}, "mean_difference": -0.75, "mean_absolute_difference_as_percent_of_the_mean_size": 20.0, "mean_absolute_difference_in_changes_between_members_as_percent_of_their_mean_size": 11.8}, "rev-vdW-DF2 against r²SCAN+rVV10": {"on_each_member's_sign": {"agree": 4, "disagree": 0}, "on_each_pair's_order": {"agree": 6, "disagree": 0}, "mean_difference": 0.275, "mean_absolute_difference_as_percent_of_the_mean_size": 9.3, "mean_absolute_difference_in_changes_between_members_as_percent_of_their_mean_size": 13.8}, "RPBE against r²SCAN+rVV10": {"on_each_member's_sign": {"agree": 4, "disagree": 0}, "on_each_pair's_order": {"agree": 6, "disagree": 0}, "mean_difference": 0.44, "mean_absolute_difference_as_percent_of_the_mean_size": 11.7, "mean_absolute_difference_in_changes_between_members_as_percent_of_their_mean_size": 7.8}}}, {"quantity": "the atom's binding energy in the deepest minimum that was found at the opening with the sheet's atoms in their places, from the free atom (positive where it binds), in eV", "methods_and_checks": ["Plane-wave PAW DFT in our DFT code, on a neutral, free-standing sheet. r²SCAN+rVV10 (in TaS₂ and NbS₂, rev-vdW-DF2) relaxed the minima and paths, which the learned potential PET-MAD-S 1.6 proposed, and the other functionals are single points at its structures. The barriers are unchecked, as we found no measured one for a metal's passage through a known opening. Against related measurements, mostly on supported sheets or bulk crystals, r²SCAN+rVV10 missed two of our marks. Taking a top under the free atom's energy plus 0.3 eV as passable, it gave 4 of 5 reported outcomes (3 of them inferred with DFT's help), but not the only one that was blocked, Au at bilayer silica. For K on graphene it gave a binding 46% (0.46 eV) stronger, and a height just over 7% lower, than those on graphite, against marks of 25% and 7%. It met our marks on 6 bond lengths in graphene's holes (1.2% off on average; 4 are EXAFS fits of N-doped carbon powders) and on adatoms' sites and magnetism (5 of 6 right, but not Co's site). The search can miss a lower path or minimum. A second one, with other random starts and twice the effort, moved 5 of 58 random cases' barriers by over 0.1 eV: one down by 0.4 eV (53%), and four up by 8 to 14%. Another learned potential led DFT to a barrier over 0.1 eV lower in 2 of 27 (by 4 to 5%), and to such a deeper minimum in 1 of 28 (by 7% of its binding). Cells about twice as large moved 10 barriers by 0.05 eV on average (1.5% of their mean, but 45% of the smallest), and their binding energies by up to 7%, though the cases that depend most on the k-mesh weren't among them. In 4 cases VASP, on the same structures, differed by up to 0.02 eV in the barrier (at most 8%) and up to 0.13 eV in the binding energy (29% of that one)."], "members": [{"member": "0%", "r²SCAN+rVV10": 2.47, "HSE06+rVV10": 2.55, "rev-vdW-DF2": 2.14, "RPBE": 1.89}, {"member": "2%", "r²SCAN+rVV10": 2.59, "HSE06+rVV10": 2.71, "rev-vdW-DF2": 2.24, "RPBE": 2.01}, {"member": "4%", "r²SCAN+rVV10": 2.74, "HSE06+rVV10": 2.91, "rev-vdW-DF2": 2.36, "RPBE": 2.12}, {"member": "6%", "r²SCAN+rVV10": 2.92, "HSE06+rVV10": 3.21, "rev-vdW-DF2": 2.44, "RPBE": 2.21}], "agreement": {"margin": 0.1, "all methods": {"on_each_member's_sign": {"agree": 4, "disagree": 0}, "on_each_pair's_order": {"agree": 4, "disagree": 0, "too_close_to_tell": 2}}, "HSE06+rVV10 against r²SCAN+rVV10": {"on_each_member's_sign": {"agree": 4, "disagree": 0}, "on_each_pair's_order": {"agree": 6, "disagree": 0}, "mean_difference": 0.165, "mean_absolute_difference_as_percent_of_the_mean_size": 6.2, "mean_absolute_difference_in_changes_between_members_as_percent_of_their_mean_size": 45.3}, "rev-vdW-DF2 against r²SCAN+rVV10": {"on_each_member's_sign": {"agree": 4, "disagree": 0}, "on_each_pair's_order": {"agree": 4, "disagree": 0, "too_close_to_tell": 2}, "mean_difference": -0.385, "mean_absolute_difference_as_percent_of_the_mean_size": 14.4, "mean_absolute_difference_in_changes_between_members_as_percent_of_their_mean_size": 32.0}, "RPBE against r²SCAN+rVV10": {"on_each_member's_sign": {"agree": 4, "disagree": 0}, "on_each_pair's_order": {"agree": 5, "disagree": 0, "too_close_to_tell": 1}, "mean_difference": -0.623, "mean_absolute_difference_as_percent_of_the_mean_size": 23.2, "mean_absolute_difference_in_changes_between_members_as_percent_of_their_mean_size": 28.7}}}]}